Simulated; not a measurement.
{"formula": "Sr2AgAu3Bi4", "space_group": "P-4m2", "property": "electric field gradients and quadrupole couplings", "method": {"name": "r²SCAN+rVV10", "program": "dft", "known_error": "These runs use's own PAW data, which differ from the ground state's."}, "notes": ["Spin–orbit coupling is left out, which can move the gradients at and beside Au and Bi. In our tests it moved some heavy elements' by next to nothing, and Bi's in Bi₂Se₃ by over half."], "caution": "Some of these results are doubtful; see the notes after them.", "values": {"sites": {"Sr": {"Vzz_1e21_V_per_m2": 1.34, "asymmetry": 0.21, "isotope": "87Sr", "quadrupole_coupling_size_MHz": 9.91, "highest_NQR_line_MHz": 1.65}, "Ag": {"Vzz_1e21_V_per_m2": -3.04, "asymmetry": 0.0}, "Au1": {"Vzz_1e21_V_per_m2": -6.71, "asymmetry": 0.0, "isotope": "197Au", "quadrupole_coupling_size_MHz": 88.8, "highest_NQR_line_MHz": 44.4}, "Au2": {"Vzz_1e21_V_per_m2": -11.9, "asymmetry": 0.06, "isotope": "197Au", "quadrupole_coupling_size_MHz": 157, "highest_NQR_line_MHz": 78.5}, "Bi1": {"Vzz_1e21_V_per_m2": -39.1, "asymmetry": 0.0, "Vzz_axis": "along c", "isotope": "209Bi", "quadrupole_coupling_size_MHz": 399, "highest_NQR_line_MHz": 66.5}, "Bi2": {"Vzz_1e21_V_per_m2": -40.4, "asymmetry": 0.0, "Vzz_axis": "along c", "isotope": "209Bi", "quadrupole_coupling_size_MHz": 413, "highest_NQR_line_MHz": 68.8}, "Bi3": {"Vzz_1e21_V_per_m2": -22.4, "asymmetry": 0.07, "Vzz_axis": "at right angles to c", "isotope": "209Bi", "quadrupole_coupling_size_MHz": 229, "highest_NQR_line_MHz": 38.1}}}, "structure": {"cell": {"a": 4.762, "c": 12.18}, "sites": [["Sr", "2g", 0, 0.5, 0.239], ["Ag", "1a", 0, 0, 0], ["Au", "1b", 0.5, 0.5, 0], ["Au", "2g", 0, 0.5, 0.6434], ["Bi", "1c", 0.5, 0.5, 0.5], ["Bi", "1d", 0, 0, 0.5], ["Bi", "2g", 0, 0.5, 0.8667]], "relaxed_in": "r²SCAN+rVV10", "starting_structure": "a calculated one from the Alexandria database"}, "ground_state": {"method": "r²SCAN+rVV10", "program": "dft", "energy_above_hull_meV_per_atom": 76, "magnetic_order": "none"}, "notes_on_the_results": {"notes": ["The gradients are for atoms at rest. Vzz is the tensor's principal value of largest size. A coupling is the size of eQVzz/h, for the isotope's tabulated quadrupole moment Q (Stone, IAEA, INDC(NDS)-0833, 2021, and for Bi arXiv:2503.19488). A site's number counts its element's sites in the structure's order.", "At Bi1, a coarser mesh of k-points changes the gradient by 5%.", "By Löwdin's projections in the DFT code, Bi1's p orbital along the axis of Vzz holds 1.31 electrons, and the two across it 1.04 each on average; Bi2's p orbital along the axis of Vzz holds 1.31 electrons, and the two across it 1.04 each on average; Bi3's p orbital along the axis of Vzz holds 1.34 electrons, and the two across it 1.24 each on average. These counts move charge from anions to cations, so they compare only between sites with like neighbours, and to about 0.03 electron. In our tests such counts followed large changes of a gradient, but not always those of about 10%.", "The gradient at Au1 and Au2 is less sure than the known error says. Those of linear gold(I) were 11 to 38% too small, and those of square-planar gold(III) up to 1.9 mm/s off, most of all where the measured one is near zero.", "At Sr, Ag, Au1 and Au2, a coarser mesh of k-points may change the gradient by up to a quarter, or by 0.04 × 10²¹ V/m² where it is small."]}, "run_times": {"this_property": ["r²SCAN+rVV10 single point with electric field gradients (10 atoms, 1,440 k-points): 4.5 min on 4 vCPUs (Intel Xeon).", "r²SCAN+rVV10 single point with electric field gradients on a coarser k-mesh as a check (10 atoms, 726 k-points): 3.8 min on 4 vCPUs (Intel Xeon).", "r²SCAN+rVV10 single point (10 atoms, 324 k-points): 63 s on 4 vCPUs (AMD EPYC).", "Together these used 37 vCPU-minutes."]}}